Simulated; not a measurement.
{"formula": "ZnGa2SiAs4", "space_group": "I-42m", "property": "point defect", "of": {"defect": "Ga on Zn's site"}, "method": {"name": "HSE06 supercell at one k-point, with the atoms held where r²SCAN left them after a search in PBEsol, and corrected for its size", "program": "VASP 6.6.1, with our DFT code for the band gap and the permittivities, and pydefect 0.10.1 for the correction", "known_error": "This sort of defect wasn't checked systematically, but donors' levels deeper than 0.1 eV were 0.3 eV from measured ones on average, and anion vacancies' 0.5 eV."}, "notes": ["Charges from +1 to −1 were calculated, in a supercell of 48 atoms whose images lie 10.5 Å apart. There, at one mean-value k-point, away from Γ, VASP relaxed nine defect structures with PBEsol, and then, with r²SCAN, the best at each charge that the defect held. A relaxation stops, often at its first step in the second functional, once it is predicted to gain under 4 meV more in the first or 8 meV in the second, and that gain is counted. One that runs out of steps may have up to 50 meV left. The size correction (after Kumagai and Oba) uses a static permittivity of 13.1.", "Only the nearest neighbours are listed, so longer bonds may be left out.", "A shallow level's depth isn't the hybrid's own, since the model takes its mass and permittivity from the study in r²SCAN.", "The remaining notes are on the crystal's structure and ground state.", "The gap in r²SCAN is typically 20 to 30% too narrow, by our tests."], "values": {"host_band_gap_eV": 1.68, "stable_charges": [1, 0], "transition_levels": [{"charges": "+1/0", "above_valence_band_eV": 1.68, "below_conduction_band_eV": 0.0, "kind": "shallow donor"}]}, "structure": {"cell": {"a": 5.637, "c": 11.126}, "sites": [["Zn", "2a", 0, 0, 0], ["Ga", "4d", 0, 0.5, 0.25], ["Si", "2b", 0, 0, 0.5], ["As", "8i", 0.2435, 0.2435, 0.3781]], "relaxed_in": "r²SCAN", "starting_structure": "a calculated one from the Alexandria database"}, "ground_state": {"method": "r²SCAN", "program": "our DFT code", "energy_above_hull_meV_per_atom": 1, "magnetic_order": "none"}, "notes_on_the_results": {"notes": ["VASP then ran HSE06 on three of the defect's structures and on the perfect cell, with the atoms held. Those are the states that were stable in r²SCAN or might become so, and the hybrid hasn't tested any other charge. The valence-band top is the perfect cell's highest level, moved by r²SCAN's step from its k-point to the true top, and the gap of 1.7 eV is HSE06's by our DFT code.", "As the Fermi level rises through the gap, the defect's charge goes from +1 to 0. (+1/0) is shallow: no deeper state of its electron was found, and a hydrogen-like model with a calculated band mass of 0.1 free-electron masses binds it by under 0.01 eV. No negative state was found to be stable in the gap (though the crossing (+1/−1) lies only 0.35 eV inside the conduction band).", "Counting from the valence-band top, the study from r²SCAN's energies, in the same gap, has (+1/0) shallow, under 0.01 eV from the conduction-band bottom by a hydrogen-like model.", "At a charge of +1, it has 4 As at 2.47 Å, where Zn had 4 As at 2.45 Å."]}, "run_times": {"this_property": ["Our DFT code, r²SCAN single point (8 atoms, 75 k-points): 11 s on 4 vCPUs (AMD EPYC).", "Our DFT code, HSE06 single point with band energies (8 atoms, 5×5×5 k-mesh, bands at 3 k-points): 82 s on 16 vCPUs (AMD EPYC).", "Our DFT code, r²SCAN single point with band energies (8 atoms, 5×5×5 k-mesh, bands at 4 k-points): 11 s on 4 vCPUs (AMD EPYC).", "Our DFT code, r²SCAN DFPT Γ-point phonons, permittivity and Born charges with their ground state (8 atoms, 147 k-points, 8×8×8 k-mesh for the density and further k-points of its own for the field's response): 42 s on 16 vCPUs (AMD EPYC).", "pydefect, finite-size charge corrections, 10 runs: 2 to 10 s each on 4 vCPUs, summing to 43 s.", "Its runs, timed or not, include those on the perfect crystal, and the semilocal search for the defect's structures."]}}